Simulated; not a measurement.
{"formula": "Rb2MnZrSe4", "space_group": "Fddd", "property": "electric field gradients and quadrupole couplings", "method": {"name": "r²SCAN+rVV10", "program": "dft", "known_error": "In our tests on 74 crystals, none a known magnet or with a U, 83 quadrupole couplings lay typically 10% from the measured ones, but small ones can be far off, and in four salts with nearly degenerate d orbitals Fe's Mössbauer splittings were mostly 1.6 to 3 times too large."}, "notes": ["The gradients are for atoms at rest. Vzz is the tensor's principal value of largest size. A coupling is the size of eQVzz/h, for the isotope's tabulated quadrupole moment Q (Stone, IAEA, INDC(NDS)-0833, 2021).", "The gradients are those of the magnetic state, whose order, uneven filling of the orbitals or slight distortion can give a site a gradient or an asymmetry that the structure's symmetry forbids. Where it makes a site's atoms differ, the largest is given. An NQR line leaves out the hyperfine field of that order, which would split it.", "The remaining notes are on the crystal's structure and ground state.", "Without a U, the gap in r²SCAN+rVV10 of a compound with moments on an open d shell can be several times too narrow.", "r²SCAN+rVV10 can choose the wrong magnetic order, or give one to a crystal that really has none."], "caution": "Some of these results are doubtful; see the notes after them.", "values": {"sites": {"Rb": {"Vzz_1e21_V_per_m2": 2.28, "asymmetry": 0.15, "isotope": "87Rb", "quadrupole_coupling_size_MHz": 7.35, "highest_NQR_line_MHz": 3.69}, "Mn": {"Vzz_1e21_V_per_m2": -3.11, "asymmetry": 0.1, "Vzz_axis": "along a", "isotope": "55Mn", "quadrupole_coupling_size_MHz": 24.9, "highest_NQR_line_MHz": 7.44}, "Zr": {"Vzz_1e21_V_per_m2": -4.13, "asymmetry": 0.92, "isotope": "91Zr", "quadrupole_coupling_size_MHz": 17.6, "highest_NQR_line_MHz": 4.7}, "Se": {"Vzz_1e21_V_per_m2": 7.83, "asymmetry": 0.63}}}, "structure": {"origin_choice": 2, "cell": {"a": 6.235, "b": 13.917, "c": 24.559}, "sites": [["Rb", "16g", 0.125, 0.125, 0.4458], ["Mn", "8a", 0.125, 0.125, 0.125], ["Zr", "8b", 0.125, 0.125, 0.625], ["Se", "32h", 0.1267, 0.2715, 0.3189]], "relaxed_in": "r²SCAN+rVV10", "starting_structure": "a calculated one from the Alexandria database"}, "ground_state": {"method": "r²SCAN+rVV10", "program": "dft", "energy_above_hull_meV_per_atom": 78, "magnetic_order": "antiferromagnetic"}, "notes_on_the_results": {"notes": ["By Löwdin's projections, Mn's d orbitals hold 5.37 electrons, and dxy + dx²−y² − (dxz + dyz)/2 − dz² is −0.05, with z along the axis of Vzz. These counts move charge from anions to cations, so they compare only between sites with like neighbours, and to about 0.03 electron. A positive imbalance makes Vzz more positive, but uneven p orbitals, which aren't counted, often outweigh it.", "Where the asymmetry is near 1, Vzz's sign and axis say little."]}, "run_times": {"this_property": ["r²SCAN+rVV10 single point with electric field gradients (32 atoms, 40 k-points, spin-polarised): 70 s on 16 vCPUs (Intel Xeon).", "r²SCAN+rVV10 single point (32 atoms, 40 k-points, spin-polarised): 1.9 min on 16 vCPUs (Intel Xeon).", "Together these used 50 vCPU-minutes."]}}